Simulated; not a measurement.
{"material": "Ni₂Si on InGaAs₂(110)", "family": "semiconductors under one contact", "design": {"semiconductor": "InGaAs2", "face": "(110)", "contact": "Ni2Si"}, "name": "Ni₂Si on InGaAs₂(110)", "semiconductor": "InGaAs2", "semiconductor_face": "(110)", "contact": "Ni2Si", "contact_structure": "Co₂Si type", "contact_space_group": "Pnma", "spin": "none, so any magnetic order is left out", "terminating_element": null, "segregated_element": null, "method": "Periodic cells of alternating semiconductor and contact, each with two interfaces and its own orientation of the contact, which takes the strain. The learned potential PET-MAD chose each cell's endings and arrangement. Our DFT code then relaxed all but the semiconductor's middle in r²SCAN (PAW, 480 eV). A barrier joins r²SCAN's Fermi level to the bulk's HSE06 band edges through the electrostatic potential in that middle, with spin–orbit coupling in the valence edge. It and the interface energy are means of the cell's two interfaces. The interface energy is against the bulk semiconductor and the strained contact, whose strain energy is the learned potential's, at the chemical potentials given, which are in the middle of any range that is left free, and against the pure element for any added atoms. That with no reservoir has each cell at the potentials that favour it least, of those that the two crystals allow with the difference between the two mixed elements held as given. A relaxation has settled once its forces are under 0.12 eV/Å and the next step promises under 0.03 eV, or once they are under 0.35 eV/Å and two steps have gained under 0.03 eV.", "check_against_measurements": {"summary": "The calculated electron barriers were compared with 84 published values, for cleanly laid metals and a few silicides on 16 semiconductors, and their difference between two semiconductors under one contact was 0.42 eV off (root mean square), or 0.38 eV without two partly finished cases. Diamond, SiC, GaN and ZnO were then set aside, as their barriers had been 0.6 to 1.2 eV off in separate checks of changing the contact, and on the other eleven it was 0.30 eV off, against 0.58 eV for predicting none, with barriers that were 0.16 eV too low on average, and nearly 0.4 eV on ZnS, ZnTe and CdTe. The difference between two contacts on one III–V crystal was worse than predicting none, and so was that between two nitrides or other such compounds on Si or Ge. On Ge, counting a later comparison, six of the seven contacts that were calculated under 0.35 eV measure 0.49 to 0.60. The ordered alloys, InAs, GaSb, AlSb, AlP, BP, BAs, BeTe, CdSe, the polar faces of CdS, compound contacts on any of these but Si and Ge, hole barriers, interface energies and the effect of changing the face are unchecked.", "properties": {"electron barrier": {"bar": "missed, with an error in a change of 0.42 eV, against a bar of 0.40 and 1.50 for predicting no change, once two partly finished cases are counted", "least_change_taken_as_resolved": "0.45 eV"}}, "failed": {"a barrier's change between two contacts on one III–V crystal": "an error in a change of 0.22 eV, against a bar of 0.40 and 0.17 for predicting no change", "a barrier's change between two nitrides or other such compounds on Si or Ge": "an error in a change of 0.36 eV, against a bar of 0.40 and 0.26 for predicting no change"}}, "notes": ["arsenic's chemical potential is against its layers as r²SCAN relaxed them, which lie much further apart than in grey arsenic", "every interface is clean and at 0 K; the search lets the outer 3 to 4 Å of each crystal mix, which for a reactive metal can take up most or all of the contact, as that may be only 11 Å thick", "the search is short and can miss the lowest arrangement, and the barriers have no image lowering or band bending", "the k-mesh is shifted to leave out the zone's centre, so states at a band's very edge aren't sampled; a negative barrier means that the Fermi level lies in the band, and its size is rough", "VASP supplied the band edges' small steps from the k-mesh to the true extrema, and the spin–orbit shift", "the two mixed elements' chemical potentials differ as the energies of formation of InAs and GaAs do, or as nearly as the contact allows", "InGaAs₂ is an ordered crystal, which stands for the alloy with equal parts"], "caution": "Some of these results are doubtful; see the notes after them.", "electron_barrier_eV": -0.07, "hole_barrier_eV": 0.59, "hse06_band_gap_eV": 0.52, "interface_energy_J_per_m2": 1.38, "interface_energy_with_no_reservoir_J_per_m2": 1.6, "values_are": "means over the cells", "cells_without_a_result": 0, "barrier_standard_error_eV": 0.1, "barrier_standard_error_is": "from these cells' scatter", "chemical_potentials_against_the_elements_eV": {"In": -0.36, "Ga": -0.49, "As": -0.36, "Ni": -0.4, "Si": -0.79}, "cells": [{"contact_face": "(001)", "contact_strains_percent": [3.4, -2.2], "area_angstrom2": 73.8, "formula": "As38Ga18In18Ni72Si32", "electron_barrier_eV": 0.08, "hole_barrier_eV": 0.44, "interface_energy_J_per_m2": 1.21, "k_mesh": [4, 4, 1], "largest_force_eV_per_angstrom": 0.042, "relaxation_settled": true, "thickest_mixed_layer_angstrom": 0.0, "contact_atoms": 104, "contact_atoms_over_3.6_angstrom_from_the_semiconductors": 72, "structure_from_the_learned_potential": {"lattice_angstrom": [[4.154, 5.92, 0.0], [-8.308, 5.92, 0.0], [-4.031, 1.664, 40.32]], "species": ["Si", "Si", "Si", "Si", "Ni", "Ni", "Ni", "Ni", "Ni", "Ni", "Ni", "Ni", "Si", "Si", "Si", "Si", "Ni", "Ni", "Ni", "Ni", "Ni", "Ni", "Ni", "Ni", "As", "As", "Ga", "Ga", "As", "As", "Ga", "As", "In", "As", "In", "As", "In", "Ga", "Ga", "Ga", "As", "As", "As", "As", "In", "As", "In", "As", "In", "Ga", "As", "Ga", "As", "Ga", "As", "As", "In", "As", "In", "As", "In", "Ga", "As", "Ga", "As", "Ga", "As", "As", "In", "As", "In", "As", "In", "Ga", "As", "Ga", "As", "Ga", "As", "As", "As", "In", "As", "In", "In", "Ga", "Ga", "As", "As", "Ga", "As", "In", "As", "As", "In", "In", "As", "As", "Ni", "Ni", "Ni", "Ni", "Ni", "Ni", "Ni", "Ni", "Si", "Si", "Si", "Si", "Ni", "Ni", "Ni", "Ni", "Ni", "Ni", "Ni", "Ni", "Si", "Si", "Si", "Si", "Ni", "Ni", "Ni", "Ni", "Ni", "Ni", "Ni", "Ni", "Si", "Si", "Si", "Si", "Ni", "Ni", "Ni", "Ni", "Ni", "Ni", "Ni", "Ni", "Si", "Si", "Si", "Si", "Ni", "Ni", "Ni", "Ni", "Ni", "Ni", "Ni", "Ni", "Si", "Si", "Si", "Si", "Ni", "Ni", "Ni", "Ni", "Ni", "Ni", "Ni", "Ni", "Si", "Si", "Si", "Si", "Ni", "Ni", "Ni", "Ni", "Ni", "Ni", "Ni", "Ni"], "cartesian_positions_angstrom": [[-0.875, 3.896, -15.589], [-2.943, 9.839, -15.58], [-5.053, 6.898, -15.584], [1.131, 6.91, -15.54], [3.009, 5.543, -15.264], [1.005, 2.592, -15.254], [-1.036, 8.555, -15.196], [-3.229, 5.51, -15.173], [-1.427, 2.048, -14.394], [-3.505, 8.024, -14.378], [-5.641, 5.112, -14.304], [0.543, 5.107, -14.305], [-1.554, 6.629, -14.067], [-7.823, 6.625, -14.028], [2.42, 3.792, -13.872], [-3.818, 3.845, -13.651], [-1.648, 4.352, -13.39], [-3.749, 10.352, -13.329], [-5.737, 7.47, -13.333], [0.43, 7.481, -13.233], [2.495, 5.966, -12.888], [-1.672, 8.916, -12.798], [0.407, 2.891, -12.864], [-3.313, 6.123, -12.663], [-3.895, 8.321, -11.995], [-1.74, 2.272, -12.0], [-5.599, 5.294, -11.879], [0.518, 5.132, -11.789], [-1.381, 6.969, -11.468], [-6.903, 7.487, -11.225], [-4.359, 11.497, -11.156], [-4.212, 4.749, -9.594], [-2.084, 3.173, -9.453], [0.104, 4.623, -9.326], [-1.894, 8.801, -9.388], [-4.085, 10.314, -9.088], [-6.225, 8.867, -9.103], [-4.157, 5.848, -7.33], [0.025, 5.97, -7.259], [-4.195, 11.867, -7.209], [2.075, 7.374, -7.384], [-2.083, 7.247, -7.28], [-6.231, 7.183, -7.169], [-4.154, 4.557, -5.193], [-2.077, 8.88, -5.193], [-4.154, 10.478, -5.193], [-6.231, 8.88, -5.193], [0.0, 4.557, -5.193], [-2.077, 2.96, -5.193], [-4.154, 5.92, -3.116], [-2.077, 7.283, -3.116], [-8.308, 5.92, -3.116], [-6.231, 7.283, -3.116], [0.0, 5.92, -3.116], [2.077, 7.283, -3.116], [-4.154, 4.557, -1.038], [-2.077, 8.88, -1.038], [-4.154, 10.478, -1.038], [-6.231, 8.88, -1.038], [0.0, 4.557, -1.038], [-2.077, 2.96, -1.038], [-4.154, 5.92, 1.038], [-2.077, 7.283, 1.038], [-8.308, 5.92, 1.038], [-6.231, 7.283, 1.038], [0.0, 5.92, 1.038], [2.077, 7.283, 1.038], [-4.154, 4.557, 3.116], [-2.077, 8.88, 3.116], [-4.154, 10.478, 3.116], [-6.231, 8.88, 3.116], [0.0, 4.557, 3.116], [-2.077, 2.96, 3.116], [-4.154, 5.92, 5.193], [-2.077, 7.283, 5.193], [-8.308, 5.92, 5.193], [-6.231, 7.283, 5.193], [0.0, 5.92, 5.193], [2.077, 7.283, 5.193], [-0.003, 4.467, 7.169], [-4.176, 4.498, 7.208], [-2.142, 8.907, 7.235], [-4.148, 10.592, 7.412], [-6.168, 8.924, 7.257], [-2.1, 2.903, 7.321], [-4.184, 5.909, 9.191], [0.103, 5.741, 9.226], [-2.028, 7.098, 9.144], [-6.138, 7.424, 9.41], [-4.098, 12.026, 9.568], [2.001, 7.317, 9.505], [-2.291, 8.603, 11.193], [-4.661, 4.706, 11.287], [0.458, 4.351, 11.328], [0.957, 8.287, 11.799], [-5.819, 8.389, 11.89], [-3.749, 11.386, 12.159], [-1.685, 5.603, 12.259], [-1.075, 3.402, 12.95], [-5.726, 5.901, 13.018], [0.546, 5.936, 13.068], [-3.642, 9.179, 13.151], [-3.533, 4.715, 13.484], [2.74, 4.791, 13.616], [0.521, 1.511, 13.641], [-1.607, 7.548, 13.65], [2.49, 7.026, 13.909], [-3.765, 6.96, 14.044], [-1.447, 9.746, 14.226], [0.731, 3.814, 14.281], [0.663, 8.267, 14.486], [-5.599, 8.265, 14.549], [-1.315, 5.233, 14.639], [-3.306, 11.103, 14.684], [-1.032, 2.757, 15.401], [-5.093, 5.742, 15.454], [1.158, 5.779, 15.444], [-3.102, 8.668, 15.494], [-2.896, 4.13, 15.772], [-4.935, 10.04, 15.812], [-0.74, 7.053, 15.817], [-6.977, 7.043, 15.856], [3.373, 6.36, 16.45], [-0.822, 9.294, 16.482], [1.26, 3.383, 16.5], [-2.87, 6.36, 16.461], [-2.863, 10.779, 17.149], [1.262, 7.847, 17.041], [-4.978, 7.831, 17.094], [-0.791, 4.855, 17.07], [1.309, 5.606, 17.708], [-2.843, 8.529, 17.741], [-0.773, 2.618, 17.688], [-4.894, 5.582, 17.719], [-5.14, 10.182, 18.092], [-0.965, 7.2, 18.087], [-7.22, 7.218, 18.114], [-3.038, 4.244, 18.071], [2.864, 6.705, 18.957], [-1.278, 9.656, 18.97], [0.773, 3.755, 18.96], [-3.349, 6.685, 18.972], [-3.586, 11.291, 19.348], [0.591, 8.322, 19.304], [-5.665, 8.342, 19.334], [-1.48, 5.351, 19.312], [0.621, 6.09, 19.964], [-3.543, 9.039, 19.967], [-1.462, 3.116, 19.956], [-5.616, 6.092, 19.955], [2.7, 4.613, 20.605], [-1.469, 7.559, 20.588], [0.609, 1.637, 20.615], [-3.535, 4.612, 20.584], [2.648, 6.854, 21.231], [-1.493, 9.801, 21.231], [0.595, 3.877, 21.233], [-3.585, 6.855, 21.234], [-3.355, 11.134, 21.608], [0.783, 8.187, 21.578], [-5.454, 8.19, 21.605], [-1.274, 5.21, 21.579], [1.108, 5.722, 22.465], [-3.05, 8.69, 22.483], [-0.968, 2.774, 22.464], [-5.133, 5.728, 22.461], [-4.91, 10.033, 22.853], [-0.769, 7.056, 22.81], [-6.999, 7.057, 22.863], [-2.834, 4.111, 22.814], [3.346, 6.357, 23.478], [-0.791, 9.301, 23.457], [1.287, 3.38, 23.49], [-2.894, 6.35, 23.474], [-2.86, 10.796, 24.111], [1.271, 7.812, 24.057], [-4.974, 7.811, 24.069], [-0.789, 4.886, 24.098]]}, "structure_relaxed_in_r2scan": {"lattice_angstrom": [[4.154, 5.92, 0.0], [-8.308, 5.92, 0.0], [-4.056, 1.634, 40.341]], "species": ["Si", "Si", "Si", "Si", "Ni", "Ni", "Ni", "Ni", "Ni", "Ni", "Ni", "Ni", "Si", "Si", "Si", "Si", "Ni", "Ni", "Ni", "Ni", "Ni", "Ni", "Ni", "Ni", "As", "As", "Ga", "Ga", "As", "As", "Ga", "As", "In", "As", "In", "As", "In", "Ga", "Ga", "Ga", "As", "As", "As", "As", "In", "As", "In", "As", "In", "Ga", "As", "Ga", "As", "Ga", "As", "As", "In", "As", "In", "As", "In", "Ga", "As", "Ga", "As", "Ga", "As", "As", "In", "As", "In", "As", "In", "Ga", "As", "Ga", "As", "Ga", "As", "As", "As", "In", "As", "In", "In", "Ga", "Ga", "As", "As", "Ga", "As", "In", "As", "As", "In", "In", "As", "As", "Ni", "Ni", "Ni", "Ni", "Ni", "Ni", "Ni", "Ni", "Si", "Si", "Si", "Si", "Ni", "Ni", "Ni", "Ni", "Ni", "Ni", "Ni", "Ni", "Si", "Si", "Si", "Si", "Ni", "Ni", "Ni", "Ni", "Ni", "Ni", "Ni", "Ni", "Si", "Si", "Si", "Si", "Ni", "Ni", "Ni", "Ni", "Ni", "Ni", "Ni", "Ni", "Si", "Si", "Si", "Si", "Ni", "Ni", "Ni", "Ni", "Ni", "Ni", "Ni", "Ni", "Si", "Si", "Si", "Si", "Ni", "Ni", "Ni", "Ni", "Ni", "Ni", "Ni", "Ni", "Si", "Si", "Si", "Si", "Ni", "Ni", "Ni", "Ni", "Ni", "Ni", "Ni", "Ni"], "cartesian_positions_angstrom": [[-0.816, 3.899, -15.637], [-2.901, 9.862, -15.611], [-5.0, 6.904, -15.625], [1.225, 6.89, -15.609], [3.068, 5.539, -15.285], [1.045, 2.606, -15.282], [-1.032, 8.566, -15.265], [-3.179, 5.551, -15.238], [-1.385, 2.073, -14.438], [-3.519, 8.077, -14.416], [-5.582, 5.127, -14.348], [0.628, 5.09, -14.367], [-1.556, 6.685, -14.078], [-7.81, 6.652, -14.063], [2.501, 3.773, -13.925], [-3.746, 3.817, -13.791], [-1.582, 4.401, -13.463], [-3.699, 10.394, -13.354], [-5.722, 7.452, -13.349], [0.495, 7.46, -13.363], [2.523, 5.968, -12.888], [-1.614, 8.892, -12.901], [0.453, 2.91, -12.875], [-3.387, 6.083, -12.806], [-3.802, 8.304, -11.997], [-1.692, 2.264, -12.045], [-5.564, 5.224, -11.895], [0.485, 5.18, -11.844], [-1.536, 7.032, -11.415], [-6.885, 7.489, -11.232], [-4.319, 11.488, -11.166], [-4.27, 4.712, -9.544], [-2.121, 3.167, -9.484], [0.053, 4.649, -9.358], [-1.951, 8.768, -9.287], [-4.125, 10.309, -9.081], [-6.282, 8.882, -9.112], [-4.197, 5.84, -7.315], [0.017, 5.958, -7.258], [-4.217, 11.873, -7.211], [2.057, 7.384, -7.386], [-2.11, 7.209, -7.216], [-6.258, 7.201, -7.172], [-4.154, 4.557, -5.193], [-2.077, 8.88, -5.193], [-4.154, 10.478, -5.193], [-6.231, 8.88, -5.193], [0.0, 4.557, -5.193], [-2.077, 2.96, -5.193], [-4.154, 5.92, -3.116], [-2.077, 7.283, -3.116], [-8.308, 5.92, -3.116], [-6.231, 7.283, -3.116], [0.0, 5.92, -3.116], [2.077, 7.283, -3.116], [-4.154, 4.557, -1.038], [-2.077, 8.88, -1.038], [-4.154, 10.478, -1.038], [-6.231, 8.88, -1.038], [0.0, 4.557, -1.038], [-2.077, 2.96, -1.038], [-4.154, 5.92, 1.038], [-2.077, 7.283, 1.038], [-8.308, 5.92, 1.038], [-6.231, 7.283, 1.038], [0.0, 5.92, 1.038], [2.077, 7.283, 1.038], [-4.154, 4.557, 3.116], [-2.077, 8.88, 3.116], [-4.154, 10.478, 3.116], [-6.231, 8.88, 3.116], [0.0, 4.557, 3.116], [-2.077, 2.96, 3.116], [-4.154, 5.92, 5.193], [-2.077, 7.283, 5.193], [-8.308, 5.92, 5.193], [-6.231, 7.283, 5.193], [0.0, 5.92, 5.193], [2.077, 7.283, 5.193], [-0.019, 4.469, 7.158], [-4.183, 4.509, 7.206], [-2.152, 8.915, 7.234], [-4.155, 10.607, 7.408], [-6.175, 8.931, 7.249], [-2.116, 2.9, 7.321], [-4.206, 5.924, 9.196], [0.078, 5.739, 9.223], [-2.043, 7.105, 9.13], [-6.157, 7.438, 9.398], [-4.11, 12.03, 9.599], [1.983, 7.313, 9.488], [-2.266, 8.59, 11.2], [-4.663, 4.724, 11.296], [0.391, 4.341, 11.293], [0.952, 8.249, 11.815], [-5.819, 8.405, 11.892], [-3.717, 11.34, 12.188], [-1.662, 5.57, 12.239], [-1.128, 3.354, 12.99], [-5.704, 5.932, 13.025], [0.57, 5.925, 13.068], [-3.628, 9.148, 13.146], [-3.546, 4.695, 13.527], [2.76, 4.753, 13.671], [0.546, 1.518, 13.681], [-1.575, 7.554, 13.652], [2.518, 6.987, 13.981], [-3.709, 6.931, 14.113], [-1.461, 9.751, 14.236], [0.715, 3.824, 14.262], [0.69, 8.255, 14.505], [-5.557, 8.236, 14.578], [-1.317, 5.238, 14.64], [-3.3, 11.098, 14.698], [-1.007, 2.762, 15.416], [-5.092, 5.727, 15.472], [1.137, 5.764, 15.453], [-3.075, 8.661, 15.505], [-2.848, 4.101, 15.8], [-4.892, 10.013, 15.846], [-0.727, 7.043, 15.825], [-6.956, 7.023, 15.872], [3.38, 6.344, 16.436], [-0.794, 9.286, 16.467], [1.282, 3.377, 16.486], [-2.864, 6.34, 16.458], [-2.857, 10.774, 17.196], [1.282, 7.827, 17.093], [-4.957, 7.819, 17.152], [-0.78, 4.852, 17.112], [1.345, 5.576, 17.691], [-2.814, 8.514, 17.73], [-0.746, 2.599, 17.672], [-4.878, 5.562, 17.714], [-5.142, 10.175, 18.11], [-0.965, 7.201, 18.089], [-7.22, 7.222, 18.117], [-3.04, 4.243, 18.078], [2.843, 6.721, 18.961], [-1.286, 9.661, 18.977], [0.755, 3.761, 18.967], [-3.368, 6.699, 18.973], [-3.628, 11.322, 19.351], [0.559, 8.34, 19.31], [-5.704, 8.362, 19.344], [-1.521, 5.38, 19.314], [0.597, 6.102, 19.924], [-3.565, 9.059, 19.927], [-1.484, 3.135, 19.922], [-5.64, 6.104, 19.922], [2.673, 4.627, 20.634], [-1.486, 7.576, 20.618], [0.588, 1.655, 20.644], [-3.556, 4.622, 20.61], [2.614, 6.877, 21.216], [-1.528, 9.823, 21.219], [0.554, 3.904, 21.222], [-3.617, 6.875, 21.212], [-3.367, 11.142, 21.589], [0.772, 8.192, 21.568], [-5.464, 8.193, 21.59], [-1.291, 5.224, 21.563], [1.113, 5.722, 22.459], [-3.054, 8.685, 22.458], [-0.975, 2.776, 22.455], [-5.122, 5.722, 22.448], [-4.881, 10.009, 22.845], [-0.737, 7.033, 22.82], [-6.959, 7.028, 22.862], [-2.817, 4.093, 22.816], [3.37, 6.344, 23.418], [-0.784, 9.281, 23.402], [1.295, 3.37, 23.432], [-2.866, 6.335, 23.406], [-2.847, 10.773, 24.118], [1.295, 7.806, 24.071], [-4.942, 7.801, 24.08], [-0.78, 4.861, 24.082]]}}, {"contact_face": "(010)", "contact_strains_percent": [-2.1, -3.1], "area_angstrom2": 98.4, "formula": "As52Ga24In29Ni84Si42", "electron_barrier_eV": -0.04, "hole_barrier_eV": 0.56, "interface_energy_J_per_m2": 1.5, "rough_electron_barriers_at_the_semiconductors_upper_and_lower_faces_from_the_field_in_its_middle_eV": [-0.12, 0.03], "k_mesh": [4, 2, 1], "largest_force_eV_per_angstrom": 0.038, "relaxation_settled": true, "thickest_mixed_layer_angstrom": 0.0, "contact_atoms": 126, "contact_atoms_over_3.6_angstrom_from_the_semiconductors": 90, "structure_from_the_learned_potential": {"lattice_angstrom": [[8.308, 0.0, 0.0], [0.0, 11.84, 0.0], [-1.746, 4.717, 41.217]], "species": ["Ni", "Ni", "Ni", "Ni", "Ni", "Ni", "Ni", "Si", "Ni", "Ni", "Si", "Si", "Si", "Ni", "Si", "Ni", "Si", "Ni", "Ni", "Ni", "Ni", "Ni", "Si", "Si", "Si", "Si", "Si", "Ni", "Ni", "Si", "Ni", "Ni", "Ni", "Ni", "Ni", "Ni", "As", "In", "In", "As", "In", "As", "In", "As", "In", "Ga", "As", "Ga", "As", "Ga", "As", "Ga", "As", "As", "As", "As", "As", "In", "In", "In", "In", "Ga", "Ga", "Ga", "Ga", "As", "As", "As", "As", "As", "In", "As", "In", "As", "In", "As", "In", "Ga", "As", "Ga", "As", "Ga", "As", "Ga", "As", "As", "In", "As", "In", "As", "In", "As", "In", "Ga", "As", "Ga", "As", "Ga", "As", "Ga", "As", "As", "In", "As", "In", "As", "In", "As", "In", "Ga", "As", "Ga", "As", "Ga", "As", "Ga", "As", "As", "As", "As", "As", "In", "In", "In", "In", "Ga", "Ga", "Ga", "Ga", "As", "As", "As", "As", "As", "As", "In", "In", "In", "As", "In", "As", "Ni", "Ni", "Si", "Ni", "Ni", "Ni", "Ni", "Si", "Si", "Ni", "Ni", "Si", "Si", "Ni", "Si", "Ni", "Ni", "Ni", "Ni", "Si", "Ni", "Si", "Si", "Si", "Ni", "Si", "Si", "Ni", "Ni", "Ni", "Ni", "Ni", "Ni", "Ni", "Ni", "Ni", "Ni", "Ni", "Ni", "Si", "Si", "Si", "Ni", "Ni", "Ni", "Ni", "Ni", "Ni", "Si", "Si", "Si", "Ni", "Ni", "Ni", "Si", "Si", "Si", "Si", "Si", "Si", "Ni", "Ni", "Ni", "Ni", "Ni", "Ni", "Ni", "Ni", "Ni", "Ni", "Ni", "Ni", "Ni", "Ni", "Ni", "Si", "Si", "Si", "Ni", "Ni", "Ni", "Ni", "Ni", "Ni", "Si", "Si", "Si", "Ni", "Ni", "Ni"], "cartesian_positions_angstrom": [[2.705, 11.078, -18.144], [3.064, 2.395, -18.162], [5.818, 10.347, -18.147], [5.413, 7.056, -18.142], [-0.076, 3.232, -18.09], [0.304, 6.28, -18.066], [1.712, 8.552, -17.942], [3.988, 8.96, -17.882], [5.731, 2.574, -17.843], [4.451, 4.609, -17.89], [7.344, 8.334, -17.826], [4.611, 0.528, -17.75], [6.717, 4.97, -17.647], [2.92, 6.474, -17.811], [1.205, 1.008, -17.688], [7.245, 0.692, -17.797], [1.868, 4.441, -17.722], [0.121, 10.407, -17.794], [2.915, 0.784, -16.064], [1.547, 2.743, -16.188], [5.66, 8.675, -16.211], [4.244, 10.602, -16.164], [1.896, 10.394, -16.181], [3.953, 2.873, -16.177], [6.636, 10.886, -16.137], [7.56, 2.373, -16.106], [4.758, 6.425, -16.094], [0.08, 4.665, -15.94], [7.074, 6.708, -16.12], [1.245, 6.674, -16.024], [0.294, 8.772, -15.839], [3.0, 8.122, -15.815], [5.619, 4.287, -15.599], [5.659, 1.259, -15.69], [3.025, 5.097, -15.658], [0.199, 11.963, -15.58], [4.327, 9.177, -14.214], [4.254, 11.884, -13.88], [6.862, 8.275, -13.882], [8.217, 4.386, -13.587], [1.958, 2.68, -13.664], [-0.012, 10.7, -13.52], [1.738, 8.675, -13.532], [4.026, 4.45, -13.555], [6.152, 2.72, -13.48], [4.203, 5.909, -11.556], [6.332, 7.21, -11.542], [8.321, 5.756, -11.469], [2.05, 7.171, -11.452], [-0.021, 11.846, -11.313], [2.016, 1.404, -11.36], [4.114, 11.947, -11.253], [6.229, 1.392, -11.242], [4.14, 10.415, -9.361], [4.17, 4.626, -9.386], [0.019, 4.576, -9.302], [8.309, 10.436, -9.313], [6.245, 8.841, -9.44], [2.054, 8.821, -9.386], [2.1, 3.029, -9.313], [6.238, 3.047, -9.24], [4.152, 11.815, -7.271], [4.159, 5.929, -7.266], [0.005, 11.837, -7.254], [-0.0, 5.953, -7.244], [6.226, 7.303, -7.3], [2.09, 1.36, -7.287], [2.085, 7.287, -7.268], [6.226, 1.346, -7.259], [0.0, 10.478, -5.193], [6.231, 8.88, -5.193], [0.0, 4.557, -5.193], [6.231, 2.96, -5.193], [4.154, 10.478, -5.193], [2.077, 8.88, -5.193], [4.154, 4.557, -5.193], [2.077, 2.96, -5.193], [0.0, 0.0, -3.116], [6.231, 7.283, -3.116], [0.0, 5.92, -3.116], [6.231, 1.363, -3.116], [4.154, 0.0, -3.116], [2.077, 7.283, -3.116], [4.154, 5.92, -3.116], [2.077, 1.363, -3.116], [0.0, 10.478, -1.038], [6.231, 8.88, -1.038], [0.0, 4.557, -1.038], [6.231, 2.96, -1.038], [4.154, 10.478, -1.038], [2.077, 8.88, -1.038], [4.154, 4.557, -1.038], [2.077, 2.96, -1.038], [0.0, 0.0, 1.038], [6.231, 7.283, 1.038], [0.0, 5.92, 1.038], [6.231, 1.363, 1.038], [4.154, 0.0, 1.038], [2.077, 7.283, 1.038], [4.154, 5.92, 1.038], [2.077, 1.363, 1.038], [0.0, 10.478, 3.116], [6.231, 8.88, 3.116], [0.0, 4.557, 3.116], [6.231, 2.96, 3.116], [4.154, 10.478, 3.116], [2.077, 8.88, 3.116], [4.154, 4.557, 3.116], [2.077, 2.96, 3.116], [0.0, 0.0, 5.193], [6.231, 7.283, 5.193], [0.0, 5.92, 5.193], [6.231, 1.363, 5.193], [4.154, 0.0, 5.193], [2.077, 7.283, 5.193], [4.154, 5.92, 5.193], [2.077, 1.363, 5.193], [4.136, 4.521, 7.233], [8.304, 10.465, 7.248], [4.161, 10.491, 7.304], [0.009, 4.565, 7.31], [2.084, 8.9, 7.253], [6.24, 2.967, 7.261], [6.221, 8.886, 7.258], [2.062, 2.943, 7.281], [4.064, 5.863, 9.284], [0.037, 11.82, 9.3], [8.302, 5.964, 9.373], [4.197, 11.848, 9.385], [6.156, 7.184, 9.264], [2.071, 7.322, 9.343], [6.289, 1.353, 9.359], [2.089, 1.323, 9.39], [4.035, 4.523, 11.337], [8.187, 10.278, 11.268], [6.264, 3.042, 11.341], [6.155, 8.576, 11.397], [2.182, 8.801, 11.489], [0.108, 4.757, 11.549], [2.047, 2.725, 11.579], [4.267, 10.585, 11.626], [4.283, 8.554, 13.286], [4.128, 5.642, 13.422], [7.474, 11.607, 13.279], [6.883, 4.806, 13.462], [0.852, 10.129, 13.441], [1.149, 1.018, 13.536], [6.714, 1.85, 13.626], [2.827, 11.243, 13.662], [2.382, 7.31, 13.733], [1.067, 5.365, 13.767], [5.212, 11.318, 13.716], [5.937, 6.989, 13.756], [5.041, 3.522, 13.913], [8.225, 7.475, 13.832], [0.246, 3.094, 13.952], [3.892, 1.514, 13.916], [6.699, 9.346, 13.86], [2.566, 3.478, 13.998], [2.689, 9.309, 15.162], [5.005, 9.651, 15.426], [4.017, 7.243, 15.495], [2.853, 5.221, 15.466], [0.1, 9.112, 15.458], [7.823, 5.798, 15.485], [5.562, 5.344, 15.571], [5.528, 1.19, 15.548], [2.28, 1.79, 15.576], [6.734, 3.233, 15.683], [1.222, 11.151, 15.636], [8.314, 1.409, 15.717], [6.918, 11.125, 15.572], [3.687, 11.676, 15.732], [1.414, 7.118, 15.78], [6.482, 7.784, 15.797], [0.924, 3.952, 15.88], [4.101, 3.232, 15.903], [1.219, 9.16, 17.458], [3.937, 5.227, 17.512], [6.668, 1.292, 17.547], [8.214, 11.416, 17.488], [2.787, 7.44, 17.54], [5.515, 3.512, 17.62], [7.034, 9.443, 17.52], [1.466, 5.503, 17.663], [4.188, 1.487, 17.604], [1.844, 0.753, 17.547], [4.69, 8.664, 17.504], [7.397, 4.782, 17.529], [2.982, 10.517, 17.487], [5.731, 6.593, 17.566], [0.143, 2.697, 17.608], [8.029, 7.205, 17.611], [2.434, 3.228, 17.683], [5.263, 11.108, 17.533], [8.27, 8.948, 19.402], [2.759, 4.974, 19.464], [5.48, 1.035, 19.46], [5.262, 9.76, 19.438], [8.022, 5.833, 19.472], [2.488, 1.809, 19.465], [1.226, 10.89, 19.431], [4.011, 6.94, 19.473], [6.773, 3.008, 19.496], [7.026, 11.178, 19.405], [1.496, 7.26, 19.448], [4.262, 3.25, 19.474], [6.344, 7.729, 19.441], [0.781, 3.812, 19.468], [3.579, 11.634, 19.413], [0.211, 1.296, 19.477], [3.012, 9.184, 19.41], [5.762, 5.24, 19.498], [1.135, 9.184, 21.383], [3.941, 5.232, 21.423], [6.687, 1.278, 21.39], [8.238, 11.374, 21.361], [2.75, 7.483, 21.349], [5.514, 3.502, 21.37], [6.971, 9.434, 21.221], [1.449, 5.501, 21.24], [4.19, 1.523, 21.286], [1.82, 0.758, 21.387], [4.62, 8.748, 21.438], [7.381, 4.779, 21.458], [2.942, 10.549, 21.319], [5.696, 6.674, 21.389], [0.144, 2.705, 21.353], [7.968, 7.202, 21.284], [2.433, 3.235, 21.246], [5.235, 11.149, 21.279]]}, "structure_relaxed_in_r2scan": {"lattice_angstrom": [[8.308, 0.0, 0.0], [0.0, 11.84, 0.0], [-1.723, 4.712, 41.225]], "species": ["Ni", "Ni", "Ni", "Ni", "Ni", "Ni", "Ni", "Si", "Ni", "Ni", "Si", "Si", "Si", "Ni", "Si", "Ni", "Si", "Ni", "Ni", "Ni", "Ni", "Ni", "Si", "Si", "Si", "Si", "Si", "Ni", "Ni", "Si", "Ni", "Ni", "Ni", "Ni", "Ni", "Ni", "As", "In", "In", "As", "In", "As", "In", "As", "In", "Ga", "As", "Ga", "As", "Ga", "As", "Ga", "As", "As", "As", "As", "As", "In", "In", "In", "In", "Ga", "Ga", "Ga", "Ga", "As", "As", "As", "As", "As", "In", "As", "In", "As", "In", "As", "In", "Ga", "As", "Ga", "As", "Ga", "As", "Ga", "As", "As", "In", "As", "In", "As", "In", "As", "In", "Ga", "As", "Ga", "As", "Ga", "As", "Ga", "As", "As", "In", "As", "In", "As", "In", "As", "In", "Ga", "As", "Ga", "As", "Ga", "As", "Ga", "As", "As", "As", "As", "As", "In", "In", "In", "In", "Ga", "Ga", "Ga", "Ga", "As", "As", "As", "As", "As", "As", "In", "In", "In", "As", "In", "As", "Ni", "Ni", "Si", "Ni", "Ni", "Ni", "Ni", "Si", "Si", "Ni", "Ni", "Si", "Si", "Ni", "Si", "Ni", "Ni", "Ni", "Ni", "Si", "Ni", "Si", "Si", "Si", "Ni", "Si", "Si", "Ni", "Ni", "Ni", "Ni", "Ni", "Ni", "Ni", "Ni", "Ni", "Ni", "Ni", "Ni", "Si", "Si", "Si", "Ni", "Ni", "Ni", "Ni", "Ni", "Ni", "Si", "Si", "Si", "Ni", "Ni", "Ni", "Si", "Si", "Si", "Si", "Si", "Si", "Ni", "Ni", "Ni", "Ni", "Ni", "Ni", "Ni", "Ni", "Ni", "Ni", "Ni", "Ni", "Ni", "Ni", "Ni", "Si", "Si", "Si", "Ni", "Ni", "Ni", "Ni", "Ni", "Ni", "Si", "Si", "Si", "Ni", "Ni", "Ni"], "cartesian_positions_angstrom": [[2.719, 11.1, -18.162], [3.026, 2.381, -18.198], [5.791, 10.343, -18.184], [5.438, 7.04, -18.174], [-0.058, 3.232, -18.107], [0.263, 6.25, -18.091], [1.707, 8.562, -17.952], [3.996, 8.918, -17.875], [5.721, 2.576, -17.844], [4.452, 4.612, -17.915], [7.358, 8.313, -17.803], [4.622, 0.525, -17.74], [6.702, 4.937, -17.607], [2.909, 6.478, -17.826], [1.193, 0.978, -17.637], [7.245, 0.697, -17.818], [1.88, 4.44, -17.702], [0.106, 10.404, -17.804], [2.918, 0.784, -16.061], [1.553, 2.753, -16.19], [5.674, 8.666, -16.22], [4.237, 10.584, -16.173], [1.884, 10.4, -16.214], [3.955, 2.883, -16.222], [6.63, 10.869, -16.19], [7.559, 2.37, -16.13], [4.732, 6.456, -16.126], [0.069, 4.668, -15.929], [7.075, 6.694, -16.098], [1.226, 6.702, -16.063], [0.289, 8.809, -15.81], [2.984, 8.141, -15.817], [5.583, 4.334, -15.573], [5.664, 1.262, -15.703], [3.005, 5.117, -15.67], [0.164, 11.94, -15.555], [4.342, 9.167, -14.204], [4.235, 11.872, -13.893], [6.885, 8.314, -13.873], [8.237, 4.372, -13.554], [1.958, 2.629, -13.669], [-0.016, 10.701, -13.471], [1.765, 8.725, -13.521], [4.021, 4.437, -13.562], [6.162, 2.701, -13.495], [4.197, 5.907, -11.573], [6.32, 7.218, -11.544], [8.308, 5.766, -11.467], [2.043, 7.176, -11.458], [-0.013, 11.863, -11.277], [2.019, 1.4, -11.331], [4.118, 11.926, -11.287], [6.232, 1.392, -11.238], [4.144, 10.416, -9.355], [4.164, 4.63, -9.387], [0.014, 4.589, -9.289], [8.307, 10.432, -9.291], [6.242, 8.842, -9.449], [2.061, 8.826, -9.396], [2.088, 3.035, -9.315], [6.24, 3.05, -9.252], [4.152, 11.812, -7.283], [4.16, 5.932, -7.278], [0.006, 11.844, -7.258], [-0.002, 5.964, -7.248], [6.225, 7.308, -7.298], [2.092, 1.363, -7.282], [2.085, 7.292, -7.268], [6.223, 1.349, -7.258], [0.0, 10.478, -5.193], [6.231, 8.88, -5.193], [0.0, 4.557, -5.193], [6.231, 2.96, -5.193], [4.154, 10.478, -5.193], [2.077, 8.88, -5.193], [4.154, 4.557, -5.193], [2.077, 2.96, -5.193], [0.0, 0.0, -3.116], [6.231, 7.283, -3.116], [0.0, 5.92, -3.116], [6.231, 1.363, -3.116], [4.154, 0.0, -3.116], [2.077, 7.283, -3.116], [4.154, 5.92, -3.116], [2.077, 1.363, -3.116], [0.0, 10.478, -1.038], [6.231, 8.88, -1.038], [0.0, 4.557, -1.038], [6.231, 2.96, -1.038], [4.154, 10.478, -1.038], [2.077, 8.88, -1.038], [4.154, 4.557, -1.038], [2.077, 2.96, -1.038], [0.0, 0.0, 1.038], [6.231, 7.283, 1.038], [0.0, 5.92, 1.038], [6.231, 1.363, 1.038], [4.154, 0.0, 1.038], [2.077, 7.283, 1.038], [4.154, 5.92, 1.038], [2.077, 1.363, 1.038], [0.0, 10.478, 3.116], [6.231, 8.88, 3.116], [0.0, 4.557, 3.116], [6.231, 2.96, 3.116], [4.154, 10.478, 3.116], [2.077, 8.88, 3.116], [4.154, 4.557, 3.116], [2.077, 2.96, 3.116], [0.0, 0.0, 5.193], [6.231, 7.283, 5.193], [0.0, 5.92, 5.193], [6.231, 1.363, 5.193], [4.154, 0.0, 5.193], [2.077, 7.283, 5.193], [4.154, 5.92, 5.193], [2.077, 1.363, 5.193], [4.125, 4.522, 7.23], [8.298, 10.456, 7.234], [4.159, 10.488, 7.287], [0.003, 4.573, 7.303], [2.083, 8.899, 7.26], [6.235, 2.97, 7.273], [6.215, 8.878, 7.272], [2.051, 2.937, 7.294], [4.057, 5.866, 9.292], [0.024, 11.811, 9.29], [8.295, 5.965, 9.388], [4.184, 11.836, 9.379], [6.148, 7.183, 9.275], [2.059, 7.328, 9.35], [6.273, 1.342, 9.344], [2.08, 1.308, 9.377], [4.01, 4.49, 11.312], [8.148, 10.282, 11.247], [6.246, 3.009, 11.351], [6.118, 8.6, 11.413], [2.15, 8.8, 11.517], [0.103, 4.718, 11.524], [2.033, 2.693, 11.589], [4.212, 10.583, 11.601], [4.285, 8.595, 13.294], [4.125, 5.669, 13.377], [7.438, 11.599, 13.248], [6.877, 4.81, 13.417], [0.848, 10.143, 13.435], [1.108, 1.032, 13.521], [6.735, 1.851, 13.631], [2.809, 11.289, 13.684], [2.393, 7.324, 13.766], [1.073, 5.361, 13.75], [5.193, 11.299, 13.734], [5.93, 7.008, 13.776], [5.04, 3.54, 13.936], [8.253, 7.491, 13.846], [0.235, 3.123, 13.985], [3.909, 1.521, 13.924], [6.699, 9.343, 13.896], [2.566, 3.465, 13.992], [2.698, 9.314, 15.177], [5.026, 9.636, 15.452], [4.015, 7.24, 15.5], [2.873, 5.225, 15.422], [0.112, 9.118, 15.461], [7.833, 5.76, 15.449], [5.564, 5.355, 15.542], [5.53, 1.191, 15.538], [2.31, 1.768, 15.565], [6.746, 3.242, 15.67], [1.23, 11.156, 15.628], [8.349, 1.425, 15.726], [6.939, 11.153, 15.577], [3.701, 11.676, 15.748], [1.398, 7.109, 15.815], [6.522, 7.754, 15.825], [0.965, 3.959, 15.9], [4.093, 3.244, 15.923], [1.233, 9.147, 17.461], [3.913, 5.222, 17.502], [6.668, 1.275, 17.529], [8.23, 11.448, 17.49], [2.804, 7.466, 17.542], [5.528, 3.564, 17.604], [7.067, 9.475, 17.522], [1.482, 5.522, 17.688], [4.216, 1.516, 17.613], [1.872, 0.734, 17.553], [4.718, 8.65, 17.517], [7.413, 4.812, 17.52], [2.969, 10.514, 17.479], [5.699, 6.578, 17.564], [0.092, 2.725, 17.598], [8.006, 7.206, 17.657], [2.402, 3.204, 17.702], [5.253, 11.09, 17.54], [8.272, 8.912, 19.394], [2.758, 4.925, 19.46], [5.492, 0.992, 19.452], [5.305, 9.755, 19.431], [8.07, 5.809, 19.478], [2.539, 1.789, 19.461], [1.206, 10.849, 19.442], [3.984, 6.888, 19.481], [6.743, 2.956, 19.484], [7.047, 11.198, 19.413], [1.505, 7.284, 19.452], [4.272, 3.274, 19.462], [6.313, 7.739, 19.438], [0.758, 3.805, 19.467], [3.57, 11.631, 19.404], [0.27, 1.317, 19.466], [3.064, 9.193, 19.411], [5.819, 5.251, 19.5], [1.128, 9.159, 21.381], [3.938, 5.202, 21.409], [6.688, 1.266, 21.397], [8.255, 11.413, 21.379], [2.766, 7.512, 21.362], [5.533, 3.531, 21.372], [6.997, 9.463, 21.195], [1.473, 5.519, 21.206], [4.218, 1.542, 21.26], [1.847, 0.764, 21.379], [4.643, 8.761, 21.446], [7.395, 4.809, 21.48], [2.908, 10.556, 21.318], [5.658, 6.681, 21.396], [0.1, 2.731, 21.365], [7.942, 7.207, 21.241], [2.402, 3.212, 21.221], [5.22, 11.145, 21.237]]}}, {"contact_face": "(010)", "contact_strains_percent": [3.7, 2.9], "area_angstrom2": 73.8, "formula": "As39Ga21In18Ni65Si30", "electron_barrier_eV": -0.24, "hole_barrier_eV": 0.76, "interface_energy_J_per_m2": 1.42, "rough_electron_barriers_at_the_semiconductors_upper_and_lower_faces_from_the_field_in_its_middle_eV": [-0.19, -0.3], "k_mesh": [4, 4, 1], "largest_force_eV_per_angstrom": 0.067, "relaxation_settled": true, "thickest_mixed_layer_angstrom": 1.4, "contact_atoms": 95, "contact_atoms_over_3.6_angstrom_from_the_semiconductors": 60, "structure_from_the_learned_potential": {"lattice_angstrom": [[4.154, 5.92, 0.0], [-8.308, 5.92, 0.0], [-2.692, 3.055, 41.136]], "species": ["Ni", "Ni", "Ni", "Ni", "Ni", "Ni", "Ni", "Si", "Si", "Ni", "Si", "Si", "Si", "Ni", "Ni", "Si", "Ni", "Ni", "Si", "Ni", "Ni", "Ni", "Ni", "As", "Ga", "As", "As", "Ga", "Ga", "As", "As", "In", "As", "In", "In", "Ga", "Ga", "Ga", "As", "As", "As", "As", "In", "As", "In", "As", "In", "Ga", "As", "Ga", "As", "Ga", "As", "As", "In", "As", "In", "As", "In", "Ga", "As", "Ga", "As", "Ga", "As", "As", "In", "As", "In", "As", "In", "Ga", "As", "Ga", "As", "Ga", "As", "As", "As", "As", "In", "In", "In", "Ga", "Ga", "Ga", "As", "As", "As", "As", "In", "As", "In", "In", "As", "Ga", "Ga", "As", "As", "As", "Ni", "Ga", "Si", "Ni", "Ni", "Ni", "Ni", "Ni", "Ni", "Si", "Ni", "Si", "Ni", "Si", "Si", "Si", "Ni", "Ni", "Si", "Ni", "Ni", "Ni", "Ni", "Ni", "Ni", "Ni", "Ni", "Si", "Si", "Si", "Si", "Ni", "Ni", "Ni", "Ni", "Ni", "Ni", "Si", "Si", "Si", "Si", "Ni", "Ni", "Ni", "Ni", "Ni", "Ni", "Ni", "Ni", "Ni", "Ni", "Si", "Si", "Si", "Si", "Ni", "Ni", "Ni", "Ni", "Ni", "Ni", "Si", "Si", "Si", "Si", "Ni", "Ni", "Ni", "Ni", "Ni", "Ni", "Ni", "Ni"], "cartesian_positions_angstrom": [[-1.202, 6.126, -15.263], [-0.036, 8.506, -15.204], [-2.838, 8.164, -15.079], [-0.659, 3.313, -15.009], [-4.308, 11.603, -14.989], [-4.813, 6.405, -15.022], [1.189, 5.262, -14.923], [-2.24, 10.539, -15.008], [-3.244, 4.706, -15.065], [-5.332, 9.146, -14.919], [-7.193, 7.68, -14.803], [1.962, 7.461, -14.825], [-0.876, 4.901, -13.352], [-0.983, 9.657, -13.367], [-2.619, 3.367, -13.325], [2.792, 4.966, -13.203], [-2.823, 6.195, -13.302], [-3.529, 9.756, -13.201], [-4.637, 7.736, -13.175], [1.0, 3.594, -13.132], [-6.29, 6.013, -13.074], [-0.522, 1.363, -13.085], [-0.236, 7.143, -13.119], [-2.15, 8.125, -12.071], [-4.214, 5.138, -11.757], [1.762, 7.616, -11.686], [-6.717, 7.842, -11.638], [0.684, 5.396, -11.475], [-3.807, 11.433, -11.433], [-4.21, 4.562, -9.35], [0.004, 4.57, -9.286], [-2.088, 8.812, -9.426], [-4.137, 10.459, -9.248], [-2.114, 3.004, -9.391], [-6.242, 8.884, -9.243], [-4.142, 5.905, -7.261], [0.019, 5.945, -7.236], [-4.162, 11.863, -7.22], [-2.074, 7.27, -7.31], [2.086, 7.312, -7.31], [-6.214, 7.245, -7.246], [-4.154, 4.557, -5.193], [-2.077, 8.88, -5.193], [-4.154, 10.478, -5.193], [-6.231, 8.88, -5.193], [0.0, 4.557, -5.193], [-2.077, 2.96, -5.193], [-4.154, 5.92, -3.116], [-2.077, 7.283, -3.116], [-8.308, 5.92, -3.116], [-6.231, 7.283, -3.116], [0.0, 5.92, -3.116], [2.077, 7.283, -3.116], [-4.154, 4.557, -1.038], [-2.077, 8.88, -1.038], [-4.154, 10.478, -1.038], [-6.231, 8.88, -1.038], [0.0, 4.557, -1.038], [-2.077, 2.96, -1.038], [-4.154, 5.92, 1.038], [-2.077, 7.283, 1.038], [-8.308, 5.92, 1.038], [-6.231, 7.283, 1.038], [0.0, 5.92, 1.038], [2.077, 7.283, 1.038], [-4.154, 4.557, 3.116], [-2.077, 8.88, 3.116], [-4.154, 10.478, 3.116], [-6.231, 8.88, 3.116], [0.0, 4.557, 3.116], [-2.077, 2.96, 3.116], [-4.154, 5.92, 5.193], [-2.077, 7.283, 5.193], [-8.308, 5.92, 5.193], [-6.231, 7.283, 5.193], [0.0, 5.92, 5.193], [2.077, 7.283, 5.193], [-4.185, 10.472, 7.26], [-4.146, 4.532, 7.272], [0.012, 4.564, 7.276], [-6.245, 8.872, 7.251], [-2.088, 8.885, 7.264], [-2.067, 2.96, 7.28], [-4.237, 11.877, 9.291], [0.051, 5.939, 9.336], [-4.117, 5.844, 9.373], [-6.235, 7.146, 9.248], [-2.054, 7.22, 9.319], [2.055, 7.384, 9.472], [-4.192, 10.337, 11.193], [-6.265, 8.726, 11.251], [0.065, 4.526, 11.359], [-1.984, 8.901, 11.282], [-2.24, 3.219, 11.473], [-4.336, 4.857, 11.646], [1.032, 5.213, 13.523], [-4.291, 10.845, 13.535], [0.338, 7.857, 13.625], [1.073, 1.804, 13.596], [-2.897, 7.936, 13.64], [-3.25, 4.31, 13.722], [-5.074, 4.829, 15.133], [-1.634, 4.812, 15.308], [0.589, 3.538, 15.293], [-1.276, 8.346, 15.269], [-7.191, 5.934, 15.311], [-3.308, 6.467, 15.308], [-3.802, 9.236, 15.334], [2.664, 5.298, 15.394], [-5.686, 7.877, 15.368], [0.259, 6.236, 15.499], [-0.725, 1.604, 15.482], [-2.681, 2.713, 15.481], [-4.109, 11.01, 17.148], [-3.114, 7.919, 17.128], [1.011, 4.864, 17.167], [-2.031, 9.977, 17.135], [-5.183, 6.501, 17.123], [0.008, 8.024, 17.163], [-5.609, 9.23, 17.171], [-3.463, 4.51, 17.132], [-1.543, 6.248, 17.176], [-1.021, 3.505, 17.224], [2.096, 6.948, 17.25], [0.758, 1.601, 17.244], [2.764, 5.27, 18.987], [-1.428, 8.245, 18.953], [-5.812, 7.775, 18.978], [-1.778, 4.832, 18.942], [-0.753, 1.755, 18.977], [-4.915, 4.718, 18.918], [0.819, 3.496, 18.989], [-3.409, 6.509, 18.943], [-3.831, 9.208, 18.974], [0.277, 6.214, 18.943], [-7.003, 5.738, 18.971], [-2.873, 2.77, 18.938], [-4.08, 10.932, 20.777], [0.024, 8.015, 20.728], [0.989, 4.958, 20.749], [-3.153, 7.892, 20.761], [0.675, 1.493, 20.791], [-3.458, 4.483, 20.71], [2.106, 7.009, 20.745], [-1.985, 9.933, 20.75], [-1.037, 3.51, 20.721], [-5.166, 6.476, 20.783], [-5.663, 9.219, 20.775], [-1.497, 6.231, 20.737], [2.746, 5.333, 22.538], [-1.42, 8.2, 22.519], [-5.946, 7.796, 22.54], [-1.657, 4.786, 22.543], [-0.831, 1.813, 22.547], [-4.847, 4.677, 22.545], [0.72, 3.563, 22.544], [-3.299, 6.415, 22.527], [-3.869, 9.155, 22.584], [0.304, 6.273, 22.536], [-6.948, 5.682, 22.555], [-2.93, 2.815, 22.559], [-4.096, 10.915, 24.285], [-0.049, 8.067, 24.387], [0.972, 5.013, 24.354], [-3.04, 7.792, 24.316], [0.652, 1.498, 24.298], [-3.447, 4.511, 24.376], [2.064, 7.057, 24.349], [-1.913, 9.878, 24.321], [-1.035, 3.524, 24.391], [-5.114, 6.52, 24.267], [-5.763, 9.249, 24.288], [-1.426, 6.149, 24.396]]}, "structure_relaxed_in_r2scan": {"lattice_angstrom": [[4.154, 5.92, 0.0], [-8.308, 5.92, 0.0], [-2.697, 3.051, 41.145]], "species": ["Ni", "Ni", "Ni", "Ni", "Ni", "Ni", "Ni", "Si", "Si", "Ni", "Si", "Si", "Si", "Ni", "Ni", "Si", "Ni", "Ni", "Si", "Ni", "Ni", "Ni", "Ni", "As", "Ga", "As", "As", "Ga", "Ga", "As", "As", "In", "As", "In", "In", "Ga", "Ga", "Ga", "As", "As", "As", "As", "In", "As", "In", "As", "In", "Ga", "As", "Ga", "As", "Ga", "As", "As", "In", "As", "In", "As", "In", "Ga", "As", "Ga", "As", "Ga", "As", "As", "In", "As", "In", "As", "In", "Ga", "As", "Ga", "As", "Ga", "As", "As", "As", "As", "In", "In", "In", "Ga", "Ga", "Ga", "As", "As", "As", "As", "In", "As", "In", "In", "As", "Ga", "Ga", "As", "As", "As", "Ni", "Ga", "Si", "Ni", "Ni", "Ni", "Ni", "Ni", "Ni", "Si", "Ni", "Si", "Ni", "Si", "Si", "Si", "Ni", "Ni", "Si", "Ni", "Ni", "Ni", "Ni", "Ni", "Ni", "Ni", "Ni", "Si", "Si", "Si", "Si", "Ni", "Ni", "Ni", "Ni", "Ni", "Ni", "Si", "Si", "Si", "Si", "Ni", "Ni", "Ni", "Ni", "Ni", "Ni", "Ni", "Ni", "Ni", "Ni", "Si", "Si", "Si", "Si", "Ni", "Ni", "Ni", "Ni", "Ni", "Ni", "Si", "Si", "Si", "Si", "Ni", "Ni", "Ni", "Ni", "Ni", "Ni", "Ni", "Ni"], "cartesian_positions_angstrom": [[-1.208, 6.082, -15.25], [-0.041, 8.488, -15.204], [-2.787, 8.175, -15.089], [-0.651, 3.339, -15.019], [-4.329, 11.595, -14.982], [-4.806, 6.447, -15.014], [1.242, 5.269, -14.935], [-2.255, 10.571, -14.991], [-3.291, 4.694, -15.032], [-5.341, 9.093, -14.91], [-7.234, 7.68, -14.793], [1.959, 7.487, -14.846], [-0.866, 4.897, -13.338], [-0.962, 9.683, -13.373], [-2.598, 3.348, -13.323], [2.793, 4.933, -13.187], [-2.818, 6.207, -13.296], [-3.524, 9.759, -13.202], [-4.616, 7.744, -13.125], [1.003, 3.578, -13.125], [-6.288, 6.019, -13.084], [-0.574, 1.377, -13.1], [-0.252, 7.151, -13.118], [-2.165, 8.137, -12.078], [-4.176, 5.114, -11.749], [1.735, 7.574, -11.664], [-6.68, 7.825, -11.617], [0.692, 5.373, -11.479], [-3.803, 11.464, -11.454], [-4.2, 4.572, -9.329], [-0.011, 4.555, -9.28], [-2.096, 8.826, -9.449], [-4.148, 10.482, -9.261], [-2.124, 2.971, -9.396], [-6.24, 8.88, -9.245], [-4.139, 5.914, -7.26], [0.016, 5.938, -7.248], [-4.161, 11.861, -7.231], [-2.073, 7.283, -7.313], [2.082, 7.306, -7.292], [-6.215, 7.249, -7.234], [-4.154, 4.557, -5.193], [-2.077, 8.88, -5.193], [-4.154, 10.478, -5.193], [-6.231, 8.88, -5.193], [0.0, 4.557, -5.193], [-2.077, 2.96, -5.193], [-4.154, 5.92, -3.116], [-2.077, 7.283, -3.116], [-8.308, 5.92, -3.116], [-6.231, 7.283, -3.116], [0.0, 5.92, -3.116], [2.077, 7.283, -3.116], [-4.154, 4.557, -1.038], [-2.077, 8.88, -1.038], [-4.154, 10.478, -1.038], [-6.231, 8.88, -1.038], [0.0, 4.557, -1.038], [-2.077, 2.96, -1.038], [-4.154, 5.92, 1.038], [-2.077, 7.283, 1.038], [-8.308, 5.92, 1.038], [-6.231, 7.283, 1.038], [0.0, 5.92, 1.038], [2.077, 7.283, 1.038], [-4.154, 4.557, 3.116], [-2.077, 8.88, 3.116], [-4.154, 10.478, 3.116], [-6.231, 8.88, 3.116], [0.0, 4.557, 3.116], [-2.077, 2.96, 3.116], [-4.154, 5.92, 5.193], [-2.077, 7.283, 5.193], [-8.308, 5.92, 5.193], [-6.231, 7.283, 5.193], [0.0, 5.92, 5.193], [2.077, 7.283, 5.193], [-4.184, 10.476, 7.25], [-4.152, 4.539, 7.257], [0.008, 4.569, 7.267], [-6.249, 8.874, 7.259], [-2.089, 8.878, 7.279], [-2.074, 2.956, 7.296], [-4.243, 11.878, 9.29], [0.058, 5.94, 9.334], [-4.122, 5.844, 9.368], [-6.242, 7.148, 9.23], [-2.056, 7.214, 9.312], [2.057, 7.394, 9.475], [-4.184, 10.318, 11.17], [-6.284, 8.736, 11.239], [0.063, 4.546, 11.367], [-1.966, 8.889, 11.285], [-2.238, 3.219, 11.515], [-4.339, 4.845, 11.606], [1.056, 5.222, 13.54], [-4.3, 10.793, 13.524], [0.368, 7.85, 13.609], [1.086, 1.779, 13.568], [-2.906, 7.937, 13.616], [-3.274, 4.342, 13.747], [-5.095, 4.861, 15.156], [-1.675, 4.844, 15.31], [0.667, 3.522, 15.328], [-1.239, 8.346, 15.263], [-7.235, 5.928, 15.318], [-3.328, 6.523, 15.329], [-3.793, 9.213, 15.332], [2.686, 5.315, 15.404], [-5.684, 7.881, 15.336], [0.239, 6.195, 15.511], [-0.731, 1.651, 15.42], [-2.681, 2.732, 15.479], [-4.094, 10.952, 17.142], [-3.061, 7.942, 17.135], [1.086, 4.874, 17.156], [-2.013, 9.987, 17.15], [-5.194, 6.538, 17.128], [0.019, 7.976, 17.149], [-5.598, 9.189, 17.162], [-3.506, 4.489, 17.141], [-1.571, 6.228, 17.185], [-1.01, 3.573, 17.221], [2.138, 6.98, 17.23], [0.694, 1.577, 17.232], [2.806, 5.31, 18.993], [-1.374, 8.278, 18.967], [-5.877, 7.774, 18.972], [-1.852, 4.836, 18.946], [-0.774, 1.818, 18.978], [-4.941, 4.782, 18.928], [0.827, 3.522, 18.97], [-3.414, 6.55, 18.943], [-3.84, 9.169, 18.978], [0.26, 6.153, 18.937], [-7.035, 5.735, 18.964], [-2.898, 2.758, 18.932], [-4.069, 10.884, 20.776], [0.051, 7.948, 20.733], [1.059, 4.958, 20.746], [-3.087, 7.893, 20.765], [0.631, 1.47, 20.788], [-3.506, 4.449, 20.714], [2.136, 7.028, 20.755], [-1.968, 9.955, 20.757], [-1.022, 3.566, 20.722], [-5.154, 6.537, 20.788], [-5.671, 9.186, 20.774], [-1.501, 6.2, 20.745], [2.796, 5.36, 22.554], [-1.378, 8.216, 22.522], [-6.016, 7.8, 22.554], [-1.714, 4.778, 22.561], [-0.835, 1.863, 22.564], [-4.87, 4.745, 22.554], [0.722, 3.602, 22.553], [-3.287, 6.437, 22.537], [-3.894, 9.097, 22.582], [0.3, 6.216, 22.542], [-6.975, 5.676, 22.564], [-2.943, 2.788, 22.564], [-4.075, 10.852, 24.297], [-0.025, 8.008, 24.396], [1.031, 5.008, 24.374], [-2.987, 7.803, 24.33], [0.611, 1.463, 24.318], [-3.486, 4.472, 24.374], [2.081, 7.061, 24.362], [-1.89, 9.885, 24.32], [-1.03, 3.554, 24.408], [-5.098, 6.583, 24.278], [-5.765, 9.212, 24.31], [-1.428, 6.122, 24.404]]}}], "notes_on_the_results": {"notes": ["at electron barriers under 0.17 eV the Fermi level is inside r²SCAN's own conduction band, whose electrons may hold the barrier up", "the search could add or remove atoms at the chemical potentials given, as if from a reservoir, and the interface energy includes what that gained; had the two crystals been their only source, with pure elements left over or the alloy's proportions shifted, the same cells would give 1.60 J/m², or less if those elements reacted in turn", "the calculated gap is 0.2 to 0.4 eV narrower than the measured one"]}, "run_times": ["structure search with the learned potential PET-MAD, 3 runs (173 to 231 atoms): 1,065 to 1,671 s each on 16 vCPUs (AMD EPYC).", "r²SCAN relaxation in our DFT code, 2 runs (173 to 178 atoms): 481 to 700 s each on 16 vCPUs (AMD EPYC).", "r²SCAN single point in our DFT code (178 atoms): 1,183 s on 60 vCPUs (Intel Xeon).", "r²SCAN relaxation in our DFT code (231 atoms): 516 s on 60 vCPUs (Intel Xeon).", "r²SCAN single point in our DFT code, 2 runs (173 to 231 atoms): 399 to 511 s each on 60 vCPUs (Intel Xeon)."]}